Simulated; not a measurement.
{"material": "amorphous Ga₅₇In₄₃ oxide", "family": "amorphous oxide semiconductors", "design": {"base": "Ga", "second": "In", "second_percent": 43, "third": null, "third_percent": 0, "fourth": null, "fourth_percent": 0}, "nominal_atomic_percent": {"Ga": 22.8, "In": 17.2, "O": 60.0}, "method": "One cell of this glass, which learned potentials quenched from the melt and DFT then relaxed. One cell's values scatter about the glass's. Springs kept the hot anions from pairing. So fast a quench leaves more disorder than a real glass has, and the composition may really crystallise or unmix. VASP then calculated the cells in r²SCAN+rVV10 at one k-point, without spin. A cell counts as relaxed if no force is over 0.15 eV/Å. A learned potential proposes how the ions follow a strain or a field, and directions in which it slides are pinned. That can leave one cell's modulus a fifth too high. The moduli are Voigt's averages, an upper bound. Neighbours are counted within 1.32 times the cation's usual distance to its three nearest anions, and their means are over the cations. The mean bond length averages each kind of bond's median. The formation energy is from the elements' crystals and molecules, whose runs had their own cutoff and k-meshes, with no correction. The electrons' responses are plain r²SCAN's. ε∞ is from our DFT code, by perturbation theory on a 3×3×3 mesh, with the cells as VASP had relaxed them. The ions' part of κ is VASP's, with Born charges from a finite field at one k-point. The spectrum is VASP's, of independent electrons on a 3×3×3 mesh, with the empty bands raised by HSE06's shift. Tauc's line is fitted where α is 30,000 to 200,000 per cm, and no gap is given where it ends well below the cells' lowest transitions. The index is at 633 nm, from our DFT code's ε∞, with that spectrum's dispersion.", "check_against_measurements": {"summary": "Against measurements on dense films and bulk glasses of oxides and oxynitrides, this method's mean error, and its root-mean-square error in a change, were: density 1% low and 5% (45 cases); Young's modulus 18% low and 21% (29 cases); index 1% high and 3% (34 cases); dielectric constant κ 3% low and 37% (76 cases); Tauc gap 13% low and 23% (31 cases, and 1 with no value). Over amorphous materials of all sorts, they were 1% high and 2% for 50 bond lengths, and 1% high and 13% for 53 coordination numbers. No formation energy or thermal conductivity was compared. Those cases had ε∞ from VASP's finite field at one k-point, so the index and κ with our DFT code's ε∞ haven't been compared with measurements.", "properties": {"density": {"bar": "met", "least_change_taken_as_resolved": "12%"}, "Young's modulus": {"bar": "missed, with an error in a change of 21% (23% among films), against a bar of 11% and 64% for predicting no change", "least_change_taken_as_resolved": "26%"}, "refractive index": {"bar": "missed, with an error in a change of 4.1% among films, against a bar of 3.5% and 19% for predicting no change", "least_change_taken_as_resolved": "7%"}, "dielectric constant κ": {"bar": "missed, with an error in a change of 37% (45% among films), against a bar of 15% and 90% for predicting no change", "least_change_taken_as_resolved": "57%"}, "mean bond length": {"bar": "missed, with an error in a change of 2.7% among films, against a bar of 2% and 22% for predicting no change", "least_change_taken_as_resolved": "4%"}, "mean coordination number": {"bar": "missed, with an error in a change of 13% (15% among films), against a bar of 10% and 69% for predicting no change", "least_change_taken_as_resolved": "17%"}}}, "atoms_in_the_cell": {"Ga": 23, "In": 17, "O": 60}, "density_g_per_cm3": 5.993, "youngs_modulus_gpa": 121.243, "mean_coordination": 5.05, "mean_bond_length_angstrom": 2.018, "formation_energy_ev_per_atom": -1.933, "static_dielectric_constant": 13.593, "refractive_index": 2.027, "bulk_modulus_gpa": 118.866, "shear_modulus_gpa": 45.58, "electronic_dielectric_constant": 3.943, "hse06_gap_between_levels_at_gamma_ev": 2.643, "failures": [], "structure_from_the_learned_potential": {"cubic_cell_side_angstrom": 10.792, "positions_angstrom": {"Ga": [[7.358, 0.628, 9.027], [8.805, 9.624, 3.614], [4.843, 8.101, 4.987], [4.618, 6.732, 2.121], [6.217, 2.16, 3.593], [2.501, 1.294, 2.814], [2.914, 8.107, 8.855], [4.528, 0.298, 5.607], [3.138, 9.635, 0.811], [6.173, 3.468, 9.356], [5.724, 10.215, 2.549], [10.369, 4.751, 6.16], [1.043, 0.034, 9.167], [0.749, 5.977, 8.602], [2.173, 6.627, 5.823], [9.638, 10.728, 6.546], [5.723, 9.005, 7.856], [4.838, 5.012, 4.635], [8.496, 0.936, 1.429], [9.91, 7.705, 5.868], [1.835, 9.796, 6.29], [10.258, 9.094, 0.818], [7.608, 7.597, 1.688]], "In": [[10.25, 6.274, 3.036], [1.692, 8.613, 3.467], [4.284, 3.363, 1.493], [1.957, 6.435, 0.809], [6.92, 6.041, 6.85], [3.357, 4.547, 7.618], [9.712, 2.614, 8.532], [8.772, 5.363, 9.415], [5.564, 6.322, 10.026], [8.888, 8.496, 9.061], [1.541, 2.141, 6.229], [9.76, 2.311, 4.176], [4.053, 1.227, 9.023], [1.652, 4.296, 3.73], [0.75, 3.401, 0.295], [7.074, 2.63, 6.47], [8.049, 4.021, 1.468]], "O": [[10.311, 4.513, 4.258], [4.681, 10.447, 7.367], [7.205, 8.956, 2.889], [0.551, 9.136, 5.171], [10.413, 4.587, 8.067], [9.358, 7.918, 4.099], [0.411, 7.875, 1.818], [1.627, 5.021, 9.998], [7.785, 2.701, 4.552], [4.895, 9.977, 0.991], [8.878, 6.074, 6.196], [3.706, 4.308, 3.416], [6.136, 4.484, 5.784], [2.342, 8.22, 10.578], [7.388, 6.827, 8.768], [2.71, 0.09, 10.111], [4.718, 7.971, 8.987], [1.479, 6.51, 4.061], [6.056, 1.797, 8.353], [0.54, 0.409, 7.189], [2.088, 10.357, 2.261], [8.043, 1.349, 10.517], [0.47, 6.628, 6.588], [4.01, 5.52, 0.829], [1.67, 4.304, 6.028], [9.339, 2.448, 2.105], [0.815, 5.007, 1.866], [10.212, 2.748, 6.276], [2.468, 6.497, 8.037], [9.536, 3.85, 10.596], [5.045, 9.825, 4.3], [9.615, 10.363, 2.055], [3.05, 2.499, 7.696], [2.705, 0.441, 5.489], [10.458, 9.851, 9.944], [9.258, 8.988, 7.038], [7.097, 9.652, 8.871], [1.915, 9.365, 8.052], [8.456, 5.991, 2.047], [0.519, 1.838, 9.573], [6.951, 4.696, 10.565], [7.009, 0.772, 2.574], [7.797, 3.738, 8.166], [2.266, 2.611, 1.483], [1.233, 2.153, 4.006], [3.199, 7.874, 2.179], [5.514, 1.771, 5.328], [8.608, 8.374, 0.378], [5.291, 6.694, 3.839], [5.971, 7.267, 1.016], [8.528, 1.047, 7.6], [3.843, 5.817, 5.968], [4.786, 2.702, 10.373], [6.205, 3.619, 2.418], [10.232, 6.922, 9.473], [4.371, 1.502, 2.855], [9.171, 0.202, 4.793], [3.04, 8.342, 5.484], [5.22, 4.896, 8.491], [6.057, 7.943, 6.371]]}}, "structure_relaxed_by_dft": {"cubic_cell_side_angstrom": 10.776, "positions_angstrom": {"Ga": [[7.34, 0.633, 9.009], [8.778, 9.624, 3.598], [4.838, 8.075, 4.978], [4.617, 6.741, 2.107], [6.22, 2.159, 3.591], [2.5, 1.281, 2.822], [2.904, 8.092, 8.841], [4.519, 0.295, 5.599], [3.126, 9.611, 0.811], [6.168, 3.457, 9.341], [5.679, 10.25, 2.536], [10.334, 4.752, 6.156], [1.04, 0.032, 9.147], [0.754, 5.963, 8.593], [2.174, 6.611, 5.825], [9.622, 10.711, 6.531], [5.707, 8.989, 7.851], [4.866, 4.993, 4.603], [8.504, 0.943, 1.406], [9.877, 7.695, 5.852], [1.83, 9.785, 6.273], [10.256, 9.078, 0.814], [7.589, 7.596, 1.702]], "In": [[10.226, 6.255, 3.027], [1.679, 8.599, 3.469], [4.28, 3.357, 1.492], [1.946, 6.416, 0.812], [6.895, 6.014, 6.857], [3.38, 4.536, 7.579], [9.695, 2.607, 8.542], [8.762, 5.362, 9.42], [5.555, 6.306, 10.015], [8.868, 8.481, 9.053], [1.535, 2.144, 6.232], [9.764, 2.311, 4.16], [4.047, 1.221, 9.018], [1.655, 4.292, 3.734], [0.747, 3.386, 0.314], [7.093, 2.616, 6.456], [8.034, 4.011, 1.48]], "O": [[10.298, 4.509, 4.254], [4.645, 10.425, 7.367], [7.169, 8.969, 2.885], [0.521, 9.128, 5.166], [10.386, 4.579, 8.067], [9.331, 7.904, 4.072], [0.414, 7.847, 1.82], [1.628, 5.002, 9.992], [7.795, 2.71, 4.532], [4.89, 9.976, 0.949], [8.842, 6.059, 6.173], [3.703, 4.251, 3.427], [6.139, 4.453, 5.781], [2.31, 8.201, 10.562], [7.377, 6.822, 8.763], [2.702, 0.081, 10.09], [4.708, 7.949, 8.988], [1.482, 6.497, 4.055], [6.036, 1.794, 8.329], [0.539, 0.422, 7.183], [2.062, 10.337, 2.256], [8.058, 1.39, 10.473], [0.455, 6.615, 6.581], [3.995, 5.505, 0.837], [1.688, 4.302, 6.022], [9.357, 2.455, 2.088], [0.813, 4.983, 1.869], [10.191, 2.745, 6.271], [2.479, 6.472, 8.006], [9.524, 3.852, 10.598], [5.029, 9.805, 4.294], [9.619, 10.357, 2.045], [3.057, 2.493, 7.681], [2.692, 0.455, 5.464], [10.424, 9.844, 9.917], [9.223, 8.975, 7.033], [7.078, 9.638, 8.878], [1.883, 9.332, 8.034], [8.427, 5.975, 2.052], [0.524, 1.838, 9.572], [6.932, 4.685, 10.565], [7.017, 0.791, 2.548], [7.79, 3.743, 8.156], [2.275, 2.593, 1.483], [1.232, 2.151, 4.006], [3.201, 7.888, 2.184], [5.525, 1.76, 5.327], [8.602, 8.351, 0.383], [5.312, 6.677, 3.819], [5.96, 7.279, 0.996], [8.505, 1.054, 7.576], [3.869, 5.82, 5.936], [4.778, 2.69, 10.367], [6.187, 3.637, 2.433], [10.226, 6.919, 9.47], [4.391, 1.442, 2.848], [9.156, 0.22, 4.776], [3.025, 8.334, 5.473], [5.227, 4.892, 8.467], [6.051, 7.921, 6.37]]}}, "run_times": ["r²SCAN response to a field in our DFT code, 4 runs (100 atoms): 26 to 33 s each on one H100."]}